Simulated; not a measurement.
{"step": "Ru(C2H5)Cp(CO)2* → Ru(C2H5)(CO)2* + (Cp)*", "abbreviations": {"Cp": "cyclopentadienyl, C5H5"}, "face": "Ru(10-15)", "about": "Part of a network of reactions for the thermal atomic layer deposition of Ru on itself. The slab was cut from the crystal at rev-vdW-DF2's lattice (a = 2.711, c = 4.276 Å), and is 7.2 Å thick, with its lowest 50% of atoms held. It has narrow (0001) terraces, between steps of both close-packed sorts. In rev-vdW-DF2's tests of this slab with Cl, CO and an adatom, a finer k-mesh than the energies' moved an energy of adsorption by up to 0.01 eV (0.6%), a wider cell (where the site was the same) by 0.01 eV (0.6%), and more held layers by 0.13 eV (7.0%), where the percentages are of those energies' mean size.", "method": "Plane-wave PAW DFT in our DFT code. rev-vdW-DF2 made the structures and vibrations, from starts that learned potentials proposed, and r²SCAN+rVV10, optB88-vdW and RPBE are single points on those structures. optB88-vdW is close kin to rev-vdW-DF2, so their agreement shows little, and RPBE has no dispersion, so it binds large fragments too weakly. A star marks what is adsorbed. Each fragment is alone in its cell on a clean face, where a film that grows is crowded and rough. Energies are electronic, with no zero-point energy unless they say so. The slab is Ru100, with its lowest 50 atoms held, in a cell of 1.69 nm² by 27.5 Å, with a dipole correction. Its k-mesh is 2×2 shifted for structures and 2×2 shifted for energies, which are extrapolated from a Gaussian smearing of 0.2 eV. Each energy had a search for lower electronic states. rev-vdW-DF2's also tested for a magnet, and the other methods have spin only where it found one. Wavenumbers are with the slab held still, so by the reduced mass the stretch of a bond to one of its atoms is too low, by up to about half where that atom is much the lighter. Reactants and products are each at their lowest found, and apart, from runs that aren't among those timed here. For a metal complex that any cycle doses, a whole silane, H2, O2, O3 and N2O, that is only among the forms in which it lands from the gas. Free molecules and solids were relaxed in rev-vdW-DF2 too, in cells and meshes of their own, and each method has one cutoff for them and the slab. Atoms count as bonded within 1.22 times the sum of their covalent radii plus 0.1 Å, and hollows of different stacking aren't told apart.", "search": "The learned potential PET-MAD began 32 scans, and refined the lowest. Another learned potential climbed from 32 copies of the lowest tops. DFT tried 3 of the lowest paths, and a lower one may exist. Moves between sites and conformers are taken to be faster than the step. One calculator jumped between all these structures, which is the likely cause of any warning on its trajectory's energy.", "known_errors": ["Against 15 barriers of small molecules on Ru, Rh, Ir and NiAl, derived from measurements (three are those of functionals that match molecular beams, one of them RPBE), the mean absolute error was 0.41 eV (46% of the mean size) in rev-vdW-DF2, 0.50 (55%) in r²SCAN+rVV10, 0.35 (39%) in optB88-vdW and 0.16 (18%) in RPBE. On average rev-vdW-DF2 put the 7 from the gas 0.56 eV (77%) too low, the 5 splittings on the surface 0.29 eV (31%) too low and the 3 recombinations 0.28 eV (22%) too high. In rev-vdW-DF2, 29 differences between them of over 0.2 eV (0.87 on average) were 58% off, and 86% had the right sign. So rev-vdW-DF2 missed our pass mark (0.2 eV and 25%, with differences under 50% off and 85% right in sign). RPBE met it. Trends between faces are barely tested. No measured case had a halogen, a precursor or a large ligand, or was on Mo or a silicide.", "In all 26 whole reactions that were checked against tabulated enthalpies (of metal halides, carbonyls and RuO₄), all four methods put the way from the gaseous precursor to the film too far uphill, by a mean 1.6 to 1.9 eV a molecule (47% to 57% of the mean size). Their spread doesn't show this error, and how it's shared among the steps is unknown.", "A random 162 steps were searched again on PET-MAD alone, about three times as hard and from another seed. In rev-vdW-DF2 its top was over 0.1 eV lower (about 14% of a typical barrier) in 24, and that much higher in 11. Only 10 of the lower ones were converged saddles that lead to the products, and those were at most 0.5 eV lower.", "As a test of the program alone, VASP made r²SCAN+rVV10 single points on the same structures for 1099 steps of smaller fragments without spin. Its barriers differed from our DFT code's by a mean 0.004 eV (0.6% of their mean size), and by at most 0.03."], "outcome": "On the lowest proposed path DFT couldn't converge this step's saddle, so the barrier is only an estimate, which may be too high or too low. The top is no stationary point: DFT relaxed it with its reacting coordinates held where PET-MAD's path was highest, and with springs on any other bond within the adsorbate that was about to part. Its distances from the slab were held too, as a first relaxation slid away from that point or was otherwise unsound. ", "in_rev-vdW-DF2": {"apart": {"Ru(C2H5)Cp(CO)2*": "Ru to 4 Ru; C to 1 Ru (×4); O to 1 Ru (×2); C to 3 Ru", "Ru(C2H5)(CO)2*": "Ru to 5 Ru; C to 1 Ru (×3); O to 1 Ru", "(Cp)*": "C to 1 Ru (×4); C to 2 Ru"}, "at_the_top": {"bonds_to_the_slab_Å": {"Ru1–Ru(s)": [2.57, 2.64, 2.79], "C9–Ru(s)": [2.22], "C17–Ru(s)": [2.3, 2.34], "C19–Ru(s)": [2.02, 2.48], "O20–Ru(s)": [2.24], "C21–Ru(s)": [2.01], "O22–Ru(s)": [2.11]}, "own_bonds_Å": {"Ru1–C2": 2.16, "C2–C5": 1.51, "C9–C11": 1.44, "C11–C13": 1.43, "C13–C15": 1.4, "C9–C17": 1.46, "C15–C17": 1.44, "C19–O20": 1.24, "C21–O22": 1.24}, "bader_charge_e": -1.05, "bader_charges_e": {"Ru1": 0.54, "C2": -0.14, "C5": 0.03, "C9": -0.14, "C11": -0.1, "C13": -0.07, "C15": -0.04, "C17": -0.22, "C19": 0.51, "O20": -1.09, "C21": 0.53, "O22": -1.12}, "work_function_eV": {"clean": 4.87, "with_it": 4.62}, "d_band_centre_of_the_bonded_atoms_when_clean_eV": -1.37, "largest_move_of_a_slab_atom_Å": 0.21, "wavenumbers_cm-1": "84i 43 57 77 94 101 119 135 137 145 160 165 180 232 263 282 283 315 339 366 412 425 474 488 522 547 581 630 729 732 776 792 808 860 862 883 905 914 989 1001 1008 1047 1080 1107 1195 1207 1266 1312 1349 1382 1387 1406 1431 1434 1457 1483 2606 2895 2910 2952 2968 3008 3050 3117 3125 3140"}}, "notes": ["Whatever has over nine atoms other than H is in a wider cell than the rest. Each energy is taken against its own cell's clean slab."], "run_times": ["a search for a fragment's poses with the learned potential PET-MAD (122 atoms): 2,779 s on 16 vCPUs (AMD EPYC).", "a search for a step's saddles with the learned potential PET-MAD (122 atoms): 4,402 s on 16 vCPUs (Intel Xeon).", "rev-vdW-DF2 search for a saddle and its ends in our DFT code, with the learned potential PET-MAD choosing the steps (122 atoms): 4,057 s on 16 vCPUs (AMD EPYC).", "rev-vdW-DF2 relaxation of a slab in our DFT code (100 atoms): 60 s on 16 vCPUs (AMD EPYC).", "rev-vdW-DF2 single point on a slab in our DFT code, with a search for lower electronic states, 3 runs (100 to 122 atoms): 54 to 2,961 s each on 16 vCPUs (AMD EPYC, Intel Xeon).", "r²SCAN+rVV10 single point on a slab in our DFT code, with a search for lower electronic states, 2 runs (100 to 122 atoms): 431 to 541 s each on 16 vCPUs (AMD EPYC, Intel Xeon).", "optB88-vdW single point on a slab in our DFT code, with a search for lower electronic states, 2 runs (100 to 122 atoms): 97 to 317 s each on 16 vCPUs (AMD EPYC, Intel Xeon).", "RPBE single point on a slab in our DFT code, with a search for lower electronic states, 2 runs (100 to 122 atoms): 62 to 89 s each on 16 vCPUs (AMD EPYC, Intel Xeon).", "searches for saddles and their ends with a learned potential, and not DFT (122 atoms): 49 s on one shared H100.", "rev-vdW-DF2 relaxation of a held top in our DFT code, with the learned potential PET-MAD choosing the steps (122 atoms): 174 s on 16 vCPUs (AMD EPYC).", "rev-vdW-DF2 force constants of an adsorbate by finite differences in our DFT code, 4 runs (122 atoms): 1,528 to 3,440 s each on 16 vCPUs (AMD EPYC, Intel Xeon)."]}